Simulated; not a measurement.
{"property": "how strain changes a hop's barrier", "host": "θ-Al2O3", "formula": "Al2O3", "defect": "an interstitial S", "symbol": "S_i", "method": "Plane-wave PAW DFT, in a supercell of 190 sites with one k-point away from Γ, Gaussian smearing of 0.01 eV and no symmetry, at 0 K and without vibrations, dispersion or spin–orbit coupling. The starts are the lowest form and the highest saddle of the lowest path for long-range travel that a search with elastic bands had found in r²SCAN, without strain and with an older build. r²SCAN relaxed the atoms to 0.005 eV/Å without strain, and to 0.01 at each strain of the series. The saddle, to twice those forces, came from a minimum-mode search that tested its curvature and order once but not its ends, and was mostly followed by relaxations across that mode and our own Newton steps along it. HSE06 and PBEsol each moved the atoms again, without strain. Each method has its own lattice and elastic constants, and its cutoff's middle is 570 eV in r²SCAN, 510 eV in HSE06 and 510 eV in PBEsol. Each relaxed cell was searched for lower electronic states. A strained one starts from the unstrained structure and magnetic order, so another form may come lower under strain. Dipoles come from the stress less the perfect supercell's, averaged over the defect's own symmetry. Charged formation energies have Kumagai and Oba's correction, with r²SCAN's static permittivity and its slope in the strain. Their dipoles take the band edge's own slope, in place of the program's estimated offset. A barrier is a plain difference of energies.", "known_error": "This kind missed its check against measurements. The main methods missed five measured migration volumes, all small, by 93% of their mean size on average. Only one was in a host with a gap, germanium, where r²SCAN has the right sign but over twice the size. No saddle's anisotropy was checked. A migration volume can depend on the supercell's size, mostly in oxides and Ge. In r²SCAN a larger supercell changed 13 of 77 migration volumes by over 10% and 0.5 Å³, with a median of 19% among those. Ten of them were among the 32 in oxides, and two among the five in Ge.", "definitions": "Strain and stress are positive in tension. The conventional cell's a lies along x and its b in the plane of x and y, and tensors are listed as xx, yy, zz, yz, xz and xy. The elastic dipole is minus the formation energy's slope in the strain, with the atoms' chemical potentials fixed. The relaxation volume is that energy's slope in the pressure, where 1 Å³ is 6.24 meV/GPa. It's the crystal's change of volume at a fixed number of sites. An atom's listed neighbours are only its nearest, and may leave out bonds that are over about a tenth longer. A charged defect's values depend on where its electrons go, and have the Fermi level tied to the valence band's top unless they name the conduction band. Where a strain splits either edge, dipoles and slopes take its mean. The barrier is the saddle's energy over the lowest form's, which needn't lie beside it, and leaves out the defect's formation. The migration dipole is the saddle's less the mean over the lowest form's orientations, and a positive migration volume means that pressure raises the barrier. Under biaxial strain the crystal is a film on the named plane with a free face, and under uniaxial stress a bar along the named direction with free sides, both by linear elasticity.", "notes": ["In its lowest form the added S has taken a site of O, and the lattice nearby has made room for the O that it ousted.", "This charge needn't be the stable one at a given Fermi level.", "The series changes the barrier by more than the margin at which the search met another path's top. No such rival was strained, so at the larger strains this needn't be the barrier to travel.", "Without strain, one such path runs only along one line, or any equivalent one, and the search found none as low that spreads further.", "At a biaxial strain of -2% in r²SCAN, the lowest form may have changed its form, as an atom moved 0.31 Å and its energy is 26 meV lower than the stresses account for."], "host_crystal": {"space_group": "C2/m", "a_b_c_Å": {"r²SCAN": [11.809, 2.91, 5.621], "HSE06": [11.802, 2.908, 5.615], "PBEsol": [11.814, 2.919, 5.635]}, "β_in_r²SCAN_degrees": 104.1, "volume_per_atom_Å3": {"r²SCAN": 9.37, "HSE06": 9.35, "PBEsol": 9.42}, "bulk_modulus_GPa": {"r²SCAN": 203, "HSE06": 203, "PBEsol": 190}, "elastic_constants_in_r²SCAN_GPa": {"C11": 298, "C12": 123, "C13": 147, "C15": -30, "C22": 428, "C23": 71, "C25": 16, "C33": 444, "C35": 17, "C44": 83, "C46": 23, "C55": 113, "C66": 133}, "band_gap_eV": {"r²SCAN": 5.57, "HSE06": 6.6, "PBEsol": 4.55}, "gap_under_pressure_meV_per_GPa": {"r²SCAN": 44.9, "HSE06": 45.4, "PBEsol": 44.9}}, "lowest_form": {"charge": -2, "net_spin_μB": 0, "structure_in_r²SCAN": {"point_group_within_0.1_Å": "1", "in_words": "One S has 3 Al at 2.16 to 2.30 Å, and lies 0.47 Å from a site of O, which in the perfect crystal has 3 neighbours at a mean 1.83 Å. One O has 3 Al at 1.80 to 1.85 Å and 1 Al at 2.07 Å, and lies 0.82 Å from a site of O, which in the perfect crystal has 3 neighbours at a mean 1.83 Å. One O lies between the sites, with 4 Al at 1.91 to 2.01 Å and 1 O at 2.28 Å. The host's other largest moves are O by 0.51 Å, Al by 0.36 Å, O by 0.36 Å and Al by 0.35 Å.", "nearest_atoms_Å": ["S 0.08 1.91 -0.02", "O -1.16 -0.99 0.34", "O 1.08 -0.92 -0.32", "Al -0.55 -0.92 -1.35", "Al -0.83 -2.49 1.34", "Al -0.83 0.43 1.49", "Al 2.17 0.43 0.49", "Al 2.21 -2.29 0.53", "Al 2.26 -0.99 -1.94", "Al -3.21 -0.96 0.63", "Al -0.85 1.96 -1.97", "Al -0.70 3.54 1.35", "O 2.26 -2.67 -1.19", "O 2.48 0.69 -1.26"]}, "Bader_charges_and_volumes_in_r²SCAN": "S -1.65 e and 21.8 Å³; O -1.73 e and 11.3 Å³; O -1.72 e and 11.9 Å³; the perfect host's Al +2.59 e and 3.3 Å³; the perfect host's O -1.73 e and 13.4 Å³", "elastic_dipole_eV": {"r²SCAN": [10.5, 31.0, 38.0, -0.3, -15.3, -0.1], "HSE06": [9.7, 30.5, 37.7, -0.3, -15.4, -0.1], "PBEsol": [9.8, 28.7, 33.7, -0.1, -13.7, -0.1]}, "relaxation_volume_Å3": {"r²SCAN": 18.6, "HSE06": 18.1, "PBEsol": 17.4}, "relaxation_volume_with_the_Fermi_level_at_the_conduction_band_Å3": {"r²SCAN": 4.2, "HSE06": 3.5, "PBEsol": 3.0}}, "saddle": {"charge": -2, "net_spin_μB": 0, "structure_in_r²SCAN": {"point_group_within_0.1_Å": "1", "in_words": "One S lies between the sites, with 3 Al at 2.16 to 2.31 Å, 3 O at 2.43 to 2.54 Å and 1 Al at 2.48 Å. One O lies between the sites, with 3 Al at 1.80 to 1.95 Å and 1 Al at 2.14 Å. One O lies between the sites, with 4 Al at 1.87 to 1.94 Å. A site of O, which in the perfect crystal has 3 neighbours at a mean 1.83 Å, is empty, with 1 Al at 1.78 Å and 2 Al at 1.93 to 2.00 Å from its middle. A site of O, which in the perfect crystal has 3 neighbours at a mean 1.83 Å, is empty, with 1 Al at 1.76 Å and 2 Al at 1.94 to 1.98 Å from its middle. The host's other largest moves are O by 0.40 Å, O by 0.34 Å, O by 0.33 Å and Al by 0.30 Å.", "nearest_atoms_Å": ["O 2.10 -1.00 -0.65", "O -2.18 0.75 0.70", "S 0.10 0.32 -0.01", "Al -1.70 0.71 -1.13", "Al 1.65 -0.78 1.11", "Al 1.66 -2.31 -1.80", "Al -1.69 2.19 1.77", "Al -4.06 0.71 1.10", "Al 1.57 0.76 -1.74", "Al -1.65 -0.80 1.75", "Al 3.99 -0.83 -1.11", "O 3.52 -2.45 -1.69", "O -3.53 2.35 1.60", "Al 1.51 2.08 1.04", "O 1.44 2.36 -0.70"]}, "Bader_charges_and_volumes_in_r²SCAN": "S -1.63 e and 20.3 Å³; O -1.72 e and 11.6 Å³; O -1.73 e and 11.1 Å³", "elastic_dipole_eV": {"r²SCAN": [21.9, 32.1, 26.0, -4.8, -6.1, -4.2], "HSE06": [21.1, 31.5, 25.8, -4.7, -6.3, -4.1], "PBEsol": [20.9, 29.6, 23.5, -5.3, -5.4, -4.6]}, "relaxation_volume_Å3": {"r²SCAN": 20.4, "HSE06": 20.0, "PBEsol": 20.1}, "relaxation_volume_with_the_Fermi_level_at_the_conduction_band_Å3": {"r²SCAN": 6.1, "HSE06": 5.4, "PBEsol": 5.7}}, "hop": {"largest_moves_between_its_ends": "S by (-0.3, 1.4, 1.0) Å, O by (-1.0, -0.1, -0.1) Å and O by (-1.0, -0.1, -0.1) Å", "barrier_eV": {"r²SCAN": 1.75, "HSE06": 1.73, "PBEsol": 1.58}, "migration_dipole_eV": {"r²SCAN": [11.5, 1.1, -12.0, -4.8, 9.2, -4.2], "HSE06": [11.4, 1.1, -11.9, -4.7, 9.1, -4.1], "PBEsol": [11.1, 0.9, -10.3, -5.3, 8.3, -4.6]}, "migration_volume_Å3": {"r²SCAN": 1.8, "HSE06": 1.9, "PBEsol": 2.7}, "slopes_of_the_barrier": {"meV_per_%_of_biaxial_strain": {"(0 0 1)": {"r²SCAN": -204, "HSE06": -203, "PBEsol": -198}}, "meV_per_%_of_strain_under_uniaxial_stress": {"[1 0 0]": {"r²SCAN": -181, "HSE06": -179, "PBEsol": -174}}}, "classical_rates_with_an_assumed_prefactor_of_1e13_per_s": {"at_400_°C": {"log10_of_hops_per_s": {"r²SCAN": -0.1, "HSE06": 0.0, "PBEsol": 1.1}, "factor_at_1_GPa_of_pressure": {"r²SCAN": 0.82, "HSE06": 0.81, "PBEsol": 0.75}, "range_of_the_methods_in_decades": 1.3}}}, "agreement_of_the_methods": "Each of the defect's volumes and slopes has 3 methods. Of the 7 that aren't close to zero, they agree on every sign, and their range is a median 6% of the largest size.", "series_in_r²SCAN": {"hydrostatic_pressure": {"volume_change_%": [-1.5, 0.0, 1.5], "pressure_GPa": [3.14, 0.0, -2.97], "lowest_form": {"mean_distance_from_S_to_its_3_nearest_Al_Å": [2.236, 2.244, 2.252]}, "saddle": {"mean_distance_from_S_to_its_3_nearest_Al_Å": [2.215, 2.224, 2.238]}, "barrier_eV": [1.789, 1.752, 1.719]}, "biaxial_strain_on_(0 0 1)": {"strain_%": [-2.0, -1.0, 0.0, 1.0, 2.0], "stress_GPa": [-8.51, -4.3, 0.0, 4.27, 8.45], "volume_change_per_unit_strain": 1.5, "lowest_form": {"mean_distance_from_S_to_its_3_nearest_Al_Å": [2.234, 2.241, 2.244, 2.246, 2.248]}, "saddle": {"mean_distance_from_S_to_its_3_nearest_Al_Å": [2.205, 2.213, 2.224, 2.235, 2.26]}, "barrier_eV": [2.229, 1.961, 1.752, 1.55, 1.36]}, "uniaxial_stress_along_[1 0 0]": {"strain_%": [-1.0, 0.0, 1.0], "stress_GPa": [-2.09, 0.0, 2.14], "volume_change_per_unit_strain": 0.45, "lowest_form": {"mean_distance_from_S_to_its_3_nearest_Al_Å": [2.247, 2.244, 2.242]}, "saddle": {"mean_distance_from_S_to_its_3_nearest_Al_Å": [2.221, 2.224, 2.233]}, "barrier_eV": [1.932, 1.752, 1.57]}}, "run_times": ["r²SCAN relaxation and search for lower states of the perfect supercell, in the DFT code (190 atoms): 121 s on 8 vCPUs (AMD EPYC).", "r²SCAN relaxation and search for lower states, in the DFT code, 2 runs (191 atoms): 198 to 216 s each on 8 vCPUs (AMD EPYC 9755).", "r²SCAN relaxations and searches for lower states under strain of the perfect supercell, in the DFT code, 3 runs (190 atoms): 175 to 450 s each on 8 vCPUs (AMD EPYC).", "r²SCAN relaxations and searches for lower states under strain, in the DFT code (191 atoms): 1,274 s on 8 vCPUs (Intel Xeon 6975P-C).", "r²SCAN saddle search and search for lower states, in the DFT code (191 atoms): 892 s on 8 vCPUs (AMD EPYC 9755).", "r²SCAN saddle searches and searches for lower states under strain, in the DFT code (191 atoms): 1,418 s on 8 vCPUs (AMD EPYC 9755).", "HSE06 relaxation and search for lower states of the perfect supercell, in the DFT code (190 atoms): 25 s on one H200.", "HSE06 relaxation and search for lower states, in the DFT code (191 atoms): 31 s on one H100.", "HSE06 saddle search and search for lower states, in the DFT code (191 atoms): 33 s on one H100.", "PBEsol relaxation and search for lower states of the perfect supercell, in the DFT code (190 atoms): 55 s on 8 vCPUs (AMD EPYC).", "PBEsol relaxation and search for lower states, in the DFT code (191 atoms): 115 s on 8 vCPUs (AMD EPYC 9755).", "PBEsol saddle search and search for lower states, in the DFT code (191 atoms): 121 s on 8 vCPUs (AMD EPYC 9755)."]}